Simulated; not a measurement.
{"formula": "Rb3La3USe8", "space_group": "R-3m", "property": "band gap", "method": {"name": "HSE06, without phonons or spin–orbit coupling", "program": "dft", "known_error": "We have no test on such magnets, and in our tests on four magnetic dioxides of actinides HSE06 missed the measured gap by 0.3 eV on average."}, "notes": ["Whether the gap is direct is judged in the zone of the magnetic cell, which is twice as large as the crystal's primitive cell and folds its bands.", "Spin–orbit coupling, which is left out, splits a partly filled f shell, and may change this gap markedly.", "The remaining notes are on the crystal's structure and ground state.", "A partly filled 5f shell has several states in r²SCAN, and a calculation can end in one that is up to 0.1 eV per atom above the lowest, with another gap and another ranking of the magnetic orders.", "The ground state's moments on uranium are the spins alone, without the orbital moments that spin–orbit coupling brings. The real moments on uranium, and their order, may be quite different, or they may vanish.", "r²SCAN puts the filled 5f levels of uranium too high and the empty ones too low, so the real gap may be much wider than r²SCAN's.", "r²SCAN+rVV10 can choose the wrong magnetic order, or give one to a crystal that really has none."], "caution": "The crystal's structure or ground state is in some doubt; see the notes after the results.", "values": {"band_gap_eV": 2.61, "gap_type": "indirect", "least_direct_gap_eV": 2.74, "band_gap_with_spin_orbit_eV": null}, "structure": {"cell": {"a": 8.761, "c": 23.877}, "sites": [["Rb", "9d", 0.5, 0, 0.5], ["La", "9e", 0.5, 0, 0], ["U", "3a", 0, 0, 0], ["Se", "6c", 0, 0, 0.2652], ["Se", "18h", 0.1588, 0.8412, 0.0651]], "relaxed_in": "r²SCAN+rVV10", "starting_structure": "a calculated one from the Alexandria database"}, "ground_state": {"method": "r²SCAN+rVV10", "program": "dft", "energy_above_hull_meV_per_atom": 23, "band_gap_eV": 0.94, "band_gap_with_spin_orbit_eV": 0.81, "magnetic_order": "antiferromagnetic", "kind_of_order_is_decided_in_this_method": false}, "notes_on_the_results": {"notes": ["HSE06 with spin–orbit coupling isn't set up here for magnets. The change that the coupling makes in r²SCAN+rVV10 would leave a gap of 2.49 eV, but what it does to this partly filled shell there needn't hold in HSE06.", "The remaining notes are on the crystal's structure and ground state.", "The ground state's band edges weren't searched for again with spin–orbit coupling, so its gap with that may be too wide."]}, "run_times": {"this_property": ["HSE06 single point with band energies, 2 runs (30 atoms, 4 k-points, bands at 5 k-points, spin-polarised): 32 to 36 min each on 32 vCPUs (Intel Xeon).", "PBEsol+U single point, with its SCF unconverged, 2 runs (30 atoms, 4 k-points, spin-polarised): 8.8 to 16 min each on 4 vCPUs (Intel Xeon).", "PBEsol+U single point (30 atoms, 4 k-points, spin-polarised): 7.8 min on 16 vCPUs (Intel Xeon).", "PBEsol+U search for the lowest filling of the orbitals, with its SCF unconverged (30 atoms, 4 k-points, spin-polarised, light settings): 9.3 min on 4 vCPUs (Intel Xeon).", "Together these used 40 vCPU-hours."]}}